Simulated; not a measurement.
{"formula": "Nd5Tc2O12", "space_group": "C2/m", "property": "relaxed structure and formation energy", "method": {"name": "r²SCAN", "program": "our DFT code", "known_error": "On compounds of trivalent lanthanides with 4f in the core in our tests, it missed measured volumes by 1.5% and five formation enthalpies by 0.1 eV per atom on average. Its competing phases and elements may have used any of our builds. Put on one zero, their energies agreed within 0.13 meV per atom in nine of ten, but about one magnetic run in fifty ended in another state."}, "notes": ["A learned potential took the relaxation's first steps, and DFT finished it. No distortion of lower symmetry was looked for, except any that an order of spins or orbitals brings, so the crystal may be unstable against one.", "The hull is built from a list of measured and predicted phases of these elements, in the same method. Most of those were relaxed by a learned potential and then loosely by DFT, which in a few left the potential's cell as it was.", "The density takes Tc's mass number as 98.", "A label such as Nd1 counts that element's sites, in the structure's order.", "The formation energy is relative to double hcp Nd, hcp Tc and O₂ molecules.", "Our list of phases has no other structure of this formula, so none was compared.", "Nd is calculated as trivalent, with its 4f electrons held in the core, so their moment and levels are left out. Its PAW file is pslibrary's, regenerated with an added f projector that was set by agreement with VASP.", "Holding 4f in the core leaves false steps in formation energy from one lanthanide to the next. In our tests against measurement, and relative to La₂O₃, the sesquioxides in plain r²SCAN are bound too weakly by 0.4 eV for each Pr, 0.25 for Nd and 0.1 for Sm, and too strongly by up to 0.1 for Tb to Er and 0.2 for Tm. Gd's and Lu's, with 4f in the valence, are 0.15 and 0.2 too weak on that scale. The steps are smaller in alloys. The energy above the hull mostly cancels these steps. A frozen 4f shell overstates the lanthanides' contraction. In our r²SCAN tests against measured cells, insulators' volumes were typically 2% too large with Pr or Nd and 1 to 2% too small with Dy to Tm, against 0.5% too large with Y, La or Lu.", "Technetium has no stable isotope, so this crystal is radioactive.", "Its gap is called direct or indirect in the zone of the magnetic cell, which is twice as large as the crystal's primitive cell and folds its bands.", "r²SCAN can choose the wrong magnetic order, or give one to a crystal that really has none."], "caution": "Some of these results are doubtful; see the notes after them.", "structure": {"cell": {"a": 12.816, "b": 5.821, "c": 7.74, "beta": 107.72}, "sites": [["Nd", "2a", 0, 0, 0], ["Nd", "4i", 0.3071, 0, 0.1443], ["Nd", "4i", 0.3121, 0, 0.6683], ["Tc", "4h", 0, 0.2222, 0.5], ["O", "4i", 0.0008, 0, 0.6936], ["O", "4i", 0.4992, 0, 0.3329], ["O", "8j", 0.1551, 0.2514, 0.0772], ["O", "8j", 0.1588, 0.2493, 0.5784]], "relaxed_in": "r²SCAN", "before_relaxation": {"source": "a calculated one from the Open Quantum Materials Database", "space_group": "C2/m", "cell": {"a": 12.812, "b": 5.747, "c": 7.773, "beta": 107.87}, "sites": [["Nd", "2a", 0, 0, 0], ["Nd", "4i", 0.3078, 0, 0.1451], ["Nd", "4i", 0.3151, 0, 0.6709], ["Tc", "4h", 0, 0.2138, 0.5], ["O", "4i", 0.0008, 0, 0.6991], ["O", "4i", 0.4987, 0, 0.3313], ["O", "8j", 0.1552, 0.2516, 0.0768], ["O", "8j", 0.1598, 0.2464, 0.5786]]}}, "values": {"formation_energy_eV_per_atom": -3.042, "energy_above_hull_meV_per_atom": 0, "band_gap_eV": 0.2, "gap_is_direct": false, "least_direct_gap_eV": 0.26, "density_g_per_cm3": 6.7, "volume_Å3_per_atom": 14.48, "magnetic_order_without_4f_moments": "antiferromagnetic", "kind_of_order_is_decided_in_this_method": true, "net_moment_without_4f_moments_μB_per_formula_unit": 0.0, "dimensions_of_bonding": 3, "is_polar": false, "nearest_neighbours_Å": {"Tc–O": 1.95, "Nd–O": 2.36}, "neighbours": {"Nd1": "6 O (2 at 2.37 and 4 at 2.39 Å) [NdO₆ octahedron, angles 75 to 105°]", "Nd2 and Nd3": "7 O at 2.36 to 2.52 Å", "Tc": "6 O (2 at 1.95, 2 at 1.98 and 2 at 2.07 Å) and 1 Tc at 2.59 Å [TcO₆ octahedron, angles 77 to 98°]", "O1": "2 Tc at 1.98 Å (82° apart) and 1 Nd at 2.37 Å", "O2": "2 Tc at 2.07 Å (103° apart) and 2 Nd at 2.42 and 2.45 Å", "O3": "4 Nd at 2.36 to 2.40 Å", "O4": "1 Tc at 1.95 Å and 3 Nd (1 at 2.37 and 2 at 2.52 Å)"}, "shortest_distances_of_other_pairs_Å": {"Nd–Tc": 3.47, "Nd–Nd": 3.69}, "lowest_mixture_of_other_formulas": [{"formula": "Nd3TcO7", "space_group": "Cmcm", "share_of_atoms": 0.579, "formation_energy_eV_per_atom": -3.054, "structure_is_by_analogy": true}, {"formula": "Nd2Tc2O7", "space_group": "Fd-3m", "share_of_atoms": 0.289, "formation_energy_eV_per_atom": -2.657, "structure_is_from": "the Materials Project"}, {"formula": "Nd2O3", "space_group": "Ia-3", "share_of_atoms": 0.132, "formation_energy_eV_per_atom": -3.616, "structure_is_from": "the Materials Project"}], "energy_above_that_mixture_meV_per_atom": -29}, "notes_on_the_results": {"notes": ["Through its 6 O, Nd1 shares edges with 2 Nd, and corners with 8 Nd (Nd–O–Nd 120 to 122°) and 4 Tc. Through its 7 O, Nd2 shares edges with 7 Nd and 2 Tc, and corners with 3 Nd. Through its 7 O, Nd3 shares edges with 6 Nd and 2 Tc, and corners with 3 Nd and 2 Tc. Through its 6 O, Tc shares edges with 4 Nd and 2 Tc, and corners with 4 Nd.", "The relaxed crystal is itself among the listed phases, one from OQMD.", "Without a U, the gap in r²SCAN of a compound with moments on an open d shell can be several times too narrow."]}, "run_times": {"relaxation_and_ground_state": ["The learned potential PET-OMat, first guess at the structure, which DFT may not use (19 atoms): 8 s on 4 vCPUs (Intel Xeon).", "Our DFT code, r²SCAN single point, 2 runs (19 atoms, 36 k-points, spin-polarised): 31 to 41 s each on 4 vCPUs (Intel Xeon).", "Our DFT code, r²SCAN single point, 19 runs: from 9 s (19 atoms, 120 k-points, light settings) to 2.0 min (38 atoms, 60 k-points, spin-polarised, light settings) on 16 vCPUs (Intel Xeon), summing to 13 min.", "Our DFT code, r²SCAN relaxation, 4 runs: from 28 s (19 atoms, 135 k-points, 9 steps) to 85 s (38 atoms, 32 k-points, spin-polarised, 6 steps) on 16 vCPUs (Intel Xeon), summing to 4.0 min.", "Our DFT code, r²SCAN single point with band energies, 3 runs (38 atoms, 80 k-points, spin-polarised): from 93 s (bands at 15 k-points) to 3.3 min (bands at 146 k-points) on 16 vCPUs (Intel Xeon), summing to 7.2 min.", "Together these used 6.7 vCPU-hours."]}}